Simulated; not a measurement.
{"formula": "Th2NbB6C3", "space_group": "P6/mmm", "property": "optical response and colour of a metal", "method": {"name": "r²SCAN", "program": "dft", "known_error": "In our tests on 21 metals, its reflectance near 633 nm missed the measured one by 4 percentage points in the median, but by 19 to 28 in copper, TiN and AuAl₂, and in an earlier test by 38 in VN."}, "notes": ["The spectrum is that of independent particles, without local fields or spin–orbit coupling. The free electrons' damping isn't calculated, but taken as 0.1 eV. The transitions between bands are smeared by 0.1 eV, and their lifetimes, which would smooth peaks and dips, are left out.", "A reflectance is a flat surface's at normal incidence, and the colour is that of its mirror reflection in daylight. They and ε are means over polarisations. The film is free-standing and has that mean ε, and the sunlight is AM1.5G. The sphere is far smaller than the wavelength, and a value for a range is a mean over photon energy.", "The lowest plasmon is taken as the first energy at which ε₁ rises through zero with an ε₂ under 2, or under 5 if that zero is sharp. The strongest peak of energy loss can lie far higher. Over 8 eV ε₁ often grazes zero, so the plasmon can be many eV wide, and another zero could have counted. Its energy hasn't been tested against measurement."], "values": {"unscreened_plasma_energy_of_free_electrons_eV": 3.16, "least_unscreened_plasma_energy_over_polarisations_eV": 2.9, "polarisation_of_plasmon_and_onset": "along c", "lowest_plasmon_eV": 17.4, "interband_onset_eV": null, "reflectance_percent": {"450 nm": 40, "550 nm": 42, "633 nm": 55, "650 nm": 54}, "permittivity_at_633_nm": {"ε1": 1.7, "ε2": 17}, "interband_ε2": {"0.5 eV": 18, "0.75 eV": 30, "1 eV": 38, "1.25 eV": 39, "1.5 eV": 24, "2 eV": 18, "3 eV": 10, "5 eV": 8.5}, "colour_CIELAB": {"L*": 73, "a*": 9, "b*": 7, "C*": 12}, "sunlight_absorbed_by_an_opaque_piece_percent": 48, "daylight_through_a_10_nm_film_percent": 33, "width_of_hyperbolic_range_eV": 0.0, "absorption_of_a_small_sphere_in_water_um2_per_um3": {"400 to 700 nm": 18, "700 to 1350 nm": 5.0}, "mean_interband_ε2_from_800_to_2500_nm": 32}, "structure": {"cell": {"a": 6.602, "c": 3.507}, "sites": [["Th", "2c", "1/3", "2/3", 0], ["Nb", "1a", 0, 0, 0], ["B", "6k", 0.2691, 0, 0.5], ["C", "3g", 0.5, 0, 0.5]], "relaxed_in": "r²SCAN", "starting_structure": "a calculated one, made by putting other elements into a structure from the Materials Project or the Crystallography Open Database and relaxing it with the learned potential PET-OMat"}, "ground_state": {"method": "r²SCAN", "program": "dft", "energy_above_hull_meV_per_atom": 0, "magnetic_order": "none"}, "notes_on_the_results": {"notes": ["The free electrons' plasma energy is 3.16 eV (2.9 across c and 3.6 along c). The plasmon is given for light polarised along c, where the crystal conducts best. That polarisation's ε₁ first rises through zero at 0.52 eV, but with an ε₂ of 28 that is too damped to count as a plasmon. The lowest zero that is sharp, or has little loss, is the plasmon at 17.40 eV.", "Up to 8 eV, the mean ε₂ of the transitions between bands has a local peak of 39 at 1.1 eV. For light polarised along c, the ε₂ of the transitions between bands is already over 1 at 0.3 eV, the lowest energy that is looked at, so no onset is given. A clear window, in which it stays under 1 just above the plasmon, is looked for only where the plasmon lies under 5 eV.", "At 633 nm, by axis, ε is 6.8 + 21i across c and −8.3 + 9.6i along c. Depending on the polarisation, it reflects 51% across c and 65% along c, a contrast of 14 points.", "Between 0.5 and 5 eV, a small sphere of it in water absorbs with its most prominent peak at 2.18 eV, where its cross-section for each volume is 22 μm² per μm³ and ε is −1.7 + 5.7i for the polarisation that absorbs most. By 5 eV that cross-section has risen further, to 39. The sphere's plasmon needs ε₁ near −3.5 and a small ε₂.", "From 6.28 eV to 8 eV, the highest that is looked at, ε₁ is negative for one polarisation and positive for another, and that is the widest of several such stretches. But to count as hyperbolic it has to be larger in size than ε₂ in both, and no such range is 0.05 eV wide. Within that stretch it comes nearest at 6.76 eV, where ε is 2.7 + 6.8i across c and −1.9 + 8.8i along c."]}, "run_times": {"this_property": ["r²SCAN single point with independent-particle optics (12 atoms, 588 k-points, 107 bands, k·p interpolation between the k-points): 35 s on 4 vCPUs (AMD EPYC)."]}}